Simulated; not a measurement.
{"formula": "Hf4C2BiSb", "space_group": "P-6m2", "property": "optical response and colour of a metal", "method": {"name": "r²SCAN", "program": "dft", "known_error": "In our tests on 21 metals, its reflectance near 633 nm missed the measured one by 4 percentage points in the median, but by 19 to 28 in copper, TiN and AuAl₂, and in an earlier test by 38 in VN."}, "notes": ["The spectrum is that of independent particles, without local fields or spin–orbit coupling. The free electrons' damping isn't calculated, but taken as 0.1 eV. The transitions between bands are smeared by 0.1 eV, and their lifetimes, which would smooth peaks and dips, are left out.", "A reflectance is a flat surface's at normal incidence, and the colour is that of its mirror reflection in daylight. They and ε are means over polarisations. The film is free-standing and has that mean ε, and the sunlight is AM1.5G. The sphere is far smaller than the wavelength, and a value for a range is a mean over photon energy.", "The lowest plasmon is taken as the first energy at which ε₁ rises through zero with an ε₂ under 2, or under 5 if that zero is sharp. The strongest peak of energy loss can lie far higher. Over 8 eV ε₁ often grazes zero, so the plasmon can be many eV wide, and another zero could have counted. Its energy hasn't been tested against measurement."], "structure": {"cell": {"a": 3.434, "c": 13.897}, "sites": [["Hf", "2g", 0, 0, 0.3408], ["Hf", "2h", "1/3", "2/3", 0.1711], ["C", "2i", "2/3", "1/3", 0.2547], ["Bi", "1a", 0, 0, 0], ["Sb", "1d", "1/3", "2/3", 0.5]], "relaxed_in": "r²SCAN", "starting_structure": "a calculated one from the Open Quantum Materials Database"}, "values": {"unscreened_plasma_energy_of_free_electrons_eV": 5.16, "least_unscreened_plasma_energy_over_polarisations_eV": 3.13, "polarisation_of_plasmon_and_onset": "across c", "lowest_plasmon_eV": 18.75, "interband_onset_eV": null, "reflectance_percent": {"450 nm": 44, "550 nm": 51, "633 nm": 57, "650 nm": 58}, "permittivity_at_633_nm": {"ε1": -4.8, "ε2": 17}, "interband_ε2": {"0.5 eV": 45, "0.75 eV": 36, "1 eV": 26, "1.25 eV": 24, "1.5 eV": 22, "2 eV": 16, "3 eV": 12, "5 eV": 12}, "plasmonic_quality_−ε1/ε2_at_633_nm": 0.28, "colour_CIELAB": {"L*": 77, "a*": 0, "b*": 8, "C*": 8}, "sunlight_absorbed_by_an_opaque_piece_percent": 42, "daylight_through_a_10_nm_film_percent": 31, "width_of_hyperbolic_range_eV": 0.0, "absorption_of_a_small_sphere_in_water_um2_per_um3": {"400 to 700 nm": 18, "700 to 1350 nm": 5.5}, "mean_interband_ε2_from_800_to_2500_nm": 29}, "ground_state": {"method": "r²SCAN", "program": "dft", "energy_above_hull_meV_per_atom": 45, "magnetic_order": "none"}, "notes_on_the_results": {"notes": ["The free electrons' plasma energy is 5.16 eV (5.9 across c and 3.1 along c). The plasmon is given for light polarised across c, where the crystal conducts best. That polarisation's ε₁ first rises through zero at 2.86 eV, but with an ε₂ of 8.9 that is too damped to count as a plasmon. The lowest zero that is sharp, or has little loss, is the plasmon at 18.75 eV.", "For light polarised across c, the ε₂ of the transitions between bands is already over 1 at 0.3 eV, the lowest energy that is looked at, so no onset is given. A clear window, in which it stays under 1 just above the plasmon, is looked for only where the plasmon lies under 5 eV.", "At 633 nm, by axis, ε is −8.0 + 18i across c and 1.6 + 15i along c. Depending on the polarisation, it reflects 62% across c and 47% along c, a contrast of 15 points.", "The absorption of a small sphere of it in water has no strong, clear peak between 0.5 and 5 eV, but rises to 42 μm² per μm³ by 5 eV. The sphere's plasmon needs ε₁ near −3.5 and a small ε₂.", "From 1.04 eV to 2.86 eV, ε₁ is negative for one polarisation and positive for another, and that is the widest of several such stretches. But to count as hyperbolic it has to be larger in size than ε₂ in both, and no such range is 0.05 eV wide. Within that stretch it comes nearest at 2.48 eV, where ε is −6.0 + 11i across c and 9.5 + 11i along c."]}, "run_times": {"this_property": ["r²SCAN single point with independent-particle optics (8 atoms, 676 k-points, 136 bands, k·p interpolation between the k-points): 2.0 min on 4 vCPUs (AMD EPYC)."]}}